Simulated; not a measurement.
{"material": "amorphous Ta₆₂Si₂₃B₈Ni₇", "nominal_atomic_percent": {"B": 8.0, "Ni": 7.0, "Si": 23.0, "Ta": 62.0}, "how_its_cells_were_made": "The learned potential PET-MAD-S 1.6 cooled 6 melts of about 100 atoms (starting temperature 4500 K) at 120 K/ps, with its pressure corrected to DFT's, to 45% of their starting temperature, and then to 300 K in a few ps. VASP, in r²SCAN at one k-point, without spin, then relaxed each glass's atoms and volume at 0 K. So fast a quench leaves more disorder than a real glass has, and the composition may really crystallise or unmix.", "cell": "Number 1 of 6. One cell's values scatter about the glass's.", "atoms_in_the_cell": {"B": 8, "Ni": 7, "Si": 23, "Ta": 62}, "structure": {"method": "A learned potential's quench, relaxed in r²SCAN by VASP.", "cubic_cell_side_angstrom": 11.616, "positions_angstrom": {"B": [[11.14, 10.0, 9.27], [6.25, 0.04, 7.73], [4.92, 2.59, 0.16], [1.88, 6.01, 8.19], [6.65, 9.72, 11.35], [0.81, 0.47, 2.06], [7.25, 3.39, 8.01], [7.92, 3.56, 9.71]], "Ni": [[6.57, 10.35, 9.29], [0.46, 3.08, 7.12], [7.31, 11.61, 11.36], [1.13, 7.44, 9.42], [0.94, 2.41, 2.76], [0.47, 6.21, 11.46], [7.57, 0.52, 1.98]], "Si": [[4.59, 6.51, 2.93], [8.95, 9.24, 5.95], [10.92, 10.48, 2.43], [1.99, 4.5, 0.69], [4.4, 0.22, 5.94], [8.76, 7.16, 1.23], [9.78, 6.03, 10.69], [10.38, 5.42, 6.58], [9.49, 0.83, 11.32], [8.39, 6.89, 6.14], [11.0, 1.19, 6.61], [0.53, 6.16, 3.78], [5.72, 6.43, 9.4], [2.97, 10.47, 11.26], [5.89, 4.04, 4.59], [8.98, 4.07, 1.58], [0.68, 2.96, 9.35], [1.71, 8.42, 11.46], [4.59, 8.8, 5.99], [9.19, 1.87, 5.38], [6.88, 10.18, 2.89], [3.9, 5.4, 5.57], [1.46, 2.56, 5.03]], "Ta": [[6.74, 1.83, 6.18], [10.72, 8.33, 10.86], [5.03, 0.61, 10.5], [7.19, 2.54, 0.39], [8.8, 9.88, 1.03], [3.66, 7.19, 7.64], [9.51, 5.9, 3.66], [2.68, 7.41, 4.59], [5.67, 3.75, 9.8], [11.39, 4.71, 1.77], [4.25, 10.35, 8.09], [2.54, 4.38, 3.38], [8.93, 11.23, 4.15], [8.28, 5.5, 8.52], [4.65, 1.79, 8.09], [10.87, 3.65, 4.45], [3.09, 3.08, 10.61], [5.01, 10.82, 1.26], [3.92, 2.79, 5.55], [1.41, 5.1, 6.03], [2.37, 6.82, 1.74], [11.48, 5.32, 8.88], [8.15, 4.31, 5.74], [4.65, 4.92, 0.82], [4.53, 9.21, 3.44], [1.91, 9.96, 2.46], [6.94, 5.37, 2.56], [11.18, 10.29, 6.88], [0.54, 2.18, 0.21], [0.78, 7.65, 6.92], [8.59, 11.44, 7.24], [2.21, 9.89, 5.67], [2.91, 1.05, 0.98], [8.23, 8.25, 3.57], [2.97, 6.05, 10.37], [7.4, 5.32, 11.36], [4.9, 2.81, 2.46], [7.65, 1.37, 9.28], [2.86, 0.63, 3.8], [7.83, 2.66, 3.4], [9.9, 3.45, 10.74], [1.98, 0.75, 6.91], [6.7, 8.29, 7.69], [6.08, 6.89, 4.97], [9.04, 10.34, 9.81], [6.53, 10.28, 5.57], [7.79, 7.93, 10.4], [1.65, 9.8, 8.92], [5.72, 4.89, 7.18], [9.54, 2.97, 7.8], [0.17, 0.24, 4.35], [10.99, 0.71, 9.12], [11.22, 8.89, 4.47], [0.2, 10.87, 11.56], [2.29, 0.75, 9.63], [6.22, 8.03, 1.36], [10.13, 1.46, 2.08], [2.89, 4.03, 8.08], [11.23, 7.89, 1.95], [5.71, 0.67, 3.79], [4.72, 8.68, 10.47], [9.9, 7.95, 8.16]]}}, "density": {"method": "The volume that VASP's r²SCAN gave after the learned potential's quench.", "known_error": "Against 31 measured amorphous metals it was 3% high on average, and its root-mean-square error in a change was 9%.", "g_per_cm3": 13.1}, "resistivity": {"method": "Calculated by the Kubo–Greenwood formula, in r²SCAN without spin, by our plane-wave PAW DFT code, at 500 eV on a shifted 3×3×3 mesh. The formula's delta function is broadened to a half-width of 0.1 eV at 1/e of its height. The conductivity is averaged over the axes. The structure is VASP's relaxed one, with no thermal motion, so the temperature enters only by the Fermi function. Spin–orbit coupling, localisation beyond the cell, and a real sample's impurities, voids and surfaces are left out.", "known_error": "It narrowly missed our bar on 93 measured amorphous metals with under 40% of Mn, Fe and Co. It was about 10% low on average, and the root-mean-square error of the logarithm was 26% (32% among films), against 53% for one constant. By a split made afterwards, the 71 that are based on transition metals give 21% against 28%, with 83% of clearly different pairs in the right order, where our bar is 85%. All ten that measure over 300 µΩ cm came out at 0.4 to 0.7 of that. Only one of the 93 held nitrogen, and none was a boride or phosphide of an early transition metal.", "cautions": ["Some of these results are doubtful; see the notes after them."], "at_300_k_microohm_cm": 207.0, "at_other_broadenings_microohm_cm": {"0.05 eV": 234.0, "0.2 eV": 195.0, "0.4 eV": 183.0}, "notes_on_the_results": {"cautions": ["In this cell, the program found no broadening at which the conductivity is level at 300 K.", "The ten checked alloys that were calculated at over 200 µΩ cm came out at 0.5 to 1.4 of their measured values, and mostly too low."]}}, "density_of_states": {"method": "Our sums over the same levels, in r²SCAN without spin, by our plane-wave PAW DFT code, each broadened by exp(−x²/s²) with s = 0.15 eV, and counting both spins.", "known_error": "It wasn't checked against measurements. A measured Sommerfeld coefficient is larger than the bare one, by the electrons' coupling to vibrations and spins.", "at_the_fermi_level_per_ev_and_atom": 0.53}, "run_times": ["r²SCAN ground state and Kubo–Greenwood sums in our DFT code (100 atoms): 252 s on 16 vCPUs (AMD EPYC)."]}